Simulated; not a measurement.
{"formula": "CsFe2As2", "space_group": "I4/mmm", "property": "Bader charges", "method": {"name": "r²SCAN, with Bader's analysis of the density", "program": "our DFT code", "known_error": "In our tests on over 100 crystals, our DFT code's and VASP's mean charges of an element differed by 0.01 e in the median, and by about 0.3 e at most, in perchlorates, where our DFT code's match a calculation with all the electrons."}, "notes": ["A Bader charge is not an oxidation state: in a salt it's usually smaller, and in an alloy it also counts how the atoms share the space.", "Our own script averages the atoms' charges, and gives any maximum of the density on a bond between two like atoms of a non-metal or metalloid to those atoms.", "The remaining notes are on the crystal's structure and ground state.", "In square sheets of Fe in tetrahedra, r²SCAN gives moments that are too large, and often a gap. Real crystals with such sheets are mostly metals, with smaller moments or, as in FeSe and LiFeAs, no magnetic order.", "r²SCAN can choose the wrong magnetic order, or give one to a crystal that really has none."], "caution": "The crystal's structure or ground state is in some doubt; see the notes after the results.", "values": {"mean_charges_e": {"Cs": 0.75, "Fe": 0.59, "As": -0.97}, "mean_basin_volumes_Å3": {"Cs": 34.9, "Fe": 13.6, "As": 29.8}}, "structure": {"cell": {"a": 3.986, "c": 15.307}, "sites": [["Cs", "2a", 0, 0, 0], ["Fe", "4d", 0, 0.5, 0.25], ["As", "4e", 0, 0, 0.341]], "relaxed_in": "r²SCAN", "starting_structure": "a calculated one from the Materials Project"}, "ground_state": {"method": "r²SCAN", "program": "our DFT code", "energy_above_hull_meV_per_atom": 0, "magnetic_order": "antiferromagnetic"}, "notes_on_the_results": {"notes": ["The remaining notes are on the crystal's structure and ground state.", "In its magnetic order, a distortion strains the crystal by up to 1.6% and shifts atoms by up to 0.06 Å, which is averaged out in the structure that is given."]}, "run_times": {"this_property": ["Our DFT code, r²SCAN single point with Bader charges (20 atoms, 96 k-points, spin-polarised): 60 s on 16 vCPUs (AMD EPYC)."]}}